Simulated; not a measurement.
{"formula": "CrCl3·6H2O", "space_group": "C2/c", "property": "orbital make-up of the electronic states", "method": {"name": "r²SCAN+U+rVV10 (U = 1 eV on Cr), with Löwdin's projections of the states", "program": "our DFT code", "known_error": "In our tests on eleven compounds of Cr to Ni, VASP's U, which acts on other orbitals than our DFT code's, gave the d states 1 to 9 points more of the valence edge, in one made the lowest empty state another band's, and moved the d states' centre up by up to 0.4 eV and the anion's p down by up to 0.6 in the five where those were compared, while another choice of orbitals often changes a share by 10 to 60% of itself."}, "notes": ["Our DFT code projects the states on free atoms' orbitals, made orthogonal by Löwdin's method, and our own script averages over energy, so counts and shares are approximate.", "A shell's centre is the mean energy of the middle 80% of its filled states, over all its element's atoms, and its marks are the means around their 10% and 90% points. Its count includes its share of the bonds, so a formally empty shell has one too.", "What a shell has below the lowest energy that is counted, as in the 2s bands of N, O and F, is left out, so its count can be short.", "Energies are from the valence-band top, and states are counted down to −12 eV. A shell may have gaps between its marks, so its centre is a mean and needn't be a level. Weight in a distant band can pull a mark far out, and the centre too.", "The U lowers the filled states of the shell that it acts on and raises the empty ones, so these figures depend on its size.", "The shares of the highest filled and the lowest empty state are means over any states that are degenerate with them. Those within 0.3 eV can differ, since a flatter band nearby can outweigh that state.", "The rest of the states lies in shells that aren't named, such as most elements' outer s, or in no orbital, as between the atoms. Most metals' empty p shells aren't projected on, so their neighbours' counts and shares take in part of that weight.", "The remaining notes are on the crystal's structure and ground state.", "In our tests on oxides, the gap in r²SCAN with a U missed measured ones by 0.5 eV on average, and was about as often too wide as too narrow.", "r²SCAN+U+rVV10 can choose the wrong magnetic order, or give one to a crystal that really has none."], "caution": "The crystal's structure or ground state is in some doubt; see the notes after the results.", "values": {"filled_shells": {"Cr 3d": {"electrons_per_atom": 4.1, "centre_eV": -2.05, "lower_mark_eV": -5.4, "upper_mark_eV": -0.2}, "O 2p": {"electrons_per_atom": 5.0, "centre_eV": -5.05, "lower_mark_eV": -8.2, "upper_mark_eV": -2.2}, "H 1s": {"electrons_per_atom": 0.4, "centre_eV": -7.67, "lower_mark_eV": -8.4, "upper_mark_eV": -4.3}, "Cl 3p": {"electrons_per_atom": 5.6, "centre_eV": -1.34, "lower_mark_eV": -2.6, "upper_mark_eV": -0.5}}, "shares_within_0.3_eV_of_the_valence_band_top_percent": {"Cl 3p": 68, "Cr 3d": 29, "O 2p": 1, "H 1s": 1, "the rest": 2}, "shares_within_0.3_eV_of_the_conduction_band_bottom_percent": {"Cr 3d": 61, "Cl 3p": 23, "O 2p": 6, "H 1s": 1, "the rest": 8}, "shares_of_the_highest_filled_state_percent": {"Cl 3p": 72, "Cr 3d": 26, "O 2p": 1, "the rest": 1}, "shares_of_the_lowest_empty_state_percent": {"Cr 3d": 62, "Cl 3p": 22, "O 2p": 5, "H 1s": 2, "the rest": 9}, "other_spins_edge_below_the_valence_band_top_eV": 0.56, "other_spins_edge_above_the_conduction_band_bottom_eV": 0.85, "top_and_bottom_have_opposite_spins": false}, "structure": {"cell": {"a": 12.068, "b": 6.496, "c": 11.562, "beta": 94.58}, "sites": [["Cr", "4c", 0.25, 0.25, 0], ["O", "8f", 0.1044, 0.1891, 0.0657], ["O", "8f", 0.0786, 0.2451, 0.5679], ["O", "8f", 0.1982, 0.4774, 0.4365], ["H", "8f", 0.0366, 0.2081, 0.0106], ["H", "8f", 0.0887, 0.2609, 0.1375], ["H", "8f", 0.0662, 0.31, 0.642], ["H", "8f", 0.1514, 0.4789, 0.3633], ["H", "8f", 0.1127, 0.1118, 0.5864], ["H", "8f", 0.1601, 0.3865, 0.4901], ["Cl", "4e", 0, 0.4439, 0.25], ["Cl", "8f", 0.1854, 0.0838, 0.8319]], "relaxed_in": "r²SCAN+U+rVV10 (U = 1 eV on Cr)", "starting_structure": "a calculated one from the Materials Cloud three-dimensional crystals database, as copied in the data set Massive Atomic Diversity"}, "ground_state": {"method": "r²SCAN+U+rVV10", "program": "our DFT code", "energy_above_hull_meV_per_atom": 0, "magnetic_order": "ferromagnetic", "kind_of_order_is_decided_in_this_method": false}, "notes_on_the_results": {"notes": ["The remaining notes are on the crystal's structure and ground state.", "The magnetic order is undecided, since the lowest states are too close to rank with confidence.", "The gap depends on the order: in r²SCAN+U+rVV10 and on the same k-points, another state, with opposed spins and no net moment, has a gap that is 0.13 eV wider."]}, "run_times": {"this_property": ["Our DFT code, r²SCAN+U+rVV10 single point with density of states (44 atoms, 75 k-points, 500-point k-mesh for the density of states, spin-polarised): 2.3 min on 16 vCPUs (AMD EPYC)."]}}